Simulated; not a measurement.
{"formula": "Sc4PSe3", "space_group": "I4/mmm", "property": "relaxed structure and formation energy", "method": {"name": "r²SCAN", "program": "dft", "known_error": "On compounds other than oxides and halides in our tests, it missed measured formation enthalpies by 0.06 eV per atom and volumes by 1.6% on average. Its competing phases and elements may have used any of our builds. Put on one zero, their energies agreed within 0.13 meV per atom in nine of ten, but about one magnetic run in fifty ended in another state."}, "notes": ["A learned potential took the relaxation's first steps, and DFT finished it. No distortion of lower symmetry was looked for, except any that an order of spins or orbitals brings, so the crystal may be unstable against one.", "The hull is built from a list of measured and predicted phases of these elements, in the same method. Most of those were relaxed by a learned potential and then loosely by DFT, which in a few left the potential's cell as it was.", "In our tests the cohesive energies of 22 transition metals missed by 0.4 eV per atom on average, and a compound carries its elements' errors in proportion.", "The states at the Fermi level are averaged over about 0.1 eV.", "A label such as Sc1 counts that element's sites, in the structure's order.", "The formation energy is relative to hcp Sc (ferromagnetic in r²SCAN, unlike the real metal; the moments lower that metal by about 40 meV per Sc atom), black P (measured enthalpies usually start from red P or else from white P, which lies higher) and trigonal Se."], "values": {"formation_energy_eV_per_atom": -1.83, "energy_above_hull_meV_per_atom": 23, "cohesive_energy_eV_per_atom": 5.22, "band_gap_eV": 0.0, "states_at_fermi_level_per_eV_per_atom": 0.41, "unenhanced_sommerfeld_coefficient_mJ_per_K2_per_mol_of_atoms": 0.96, "density_g_per_cm3": 4.65, "volume_Å3_per_atom": 19.98, "magnetic_order": "none", "dimensions_of_bonding": 3, "is_polar": false, "nearest_neighbours_Å": {"Sc–P": 2.53, "Sc–Se": 2.71}, "neighbours": {"Sc1": "2 P at 2.71 Å and 4 Se (2 at 2.71 and 2 at 2.73 Å) [ScP₂Se₄ octahedron]", "Sc2": "1 P at 2.53 Å and 5 Se (4 at 2.71 and 1 at 2.92 Å) [ScPSe₅ octahedron, angles 86 to 94°]", "P": "6 Sc (2 at 2.53 and 4 at 2.71 Å)", "Se1": "6 Sc (4 at 2.71 and 2 at 2.92 Å)", "Se2": "6 Sc (4 at 2.71 and 2 at 2.73 Å)"}, "shortest_distances_of_other_pairs_Å": {"Sc–Sc": 3.71}, "lowest_mixture_of_other_formulas": [{"formula": "Sc6PSe5", "space_group": "C2/m", "share_of_atoms": 0.75, "formation_energy_eV_per_atom": -1.851, "structure_is_from": "Alexandria"}, {"formula": "Sc2PSe", "space_group": "P6_3/mmc", "share_of_atoms": 0.25, "formation_energy_eV_per_atom": -1.861, "structure_is_by_analogy": true}], "energy_above_that_mixture_meV_per_atom": 23}, "structure": {"cell": {"a": 5.412, "c": 10.917}, "sites": [["Sc", "4c", 0, 0.5, 0], ["Sc", "4e", 0, 0, 0.2321], ["P", "2a", 0, 0, 0], ["Se", "2b", 0, 0, 0.5], ["Se", "4d", 0, 0.5, 0.25]], "relaxed_in": "r²SCAN", "before_relaxation": {"source": "a calculated one from the Alexandria database", "space_group": "I4/mmm", "cell": {"a": 5.414, "c": 10.968}, "sites": [["Sc", "4c", 0, 0.5, 0], ["Sc", "4e", 0, 0, 0.2312], ["P", "2a", 0, 0, 0], ["Se", "2b", 0, 0, 0.5], ["Se", "4d", 0, 0.5, 0.25]]}}, "notes_on_the_results": {"notes": ["Through its 2 P and 4 Se, Sc1 shares edges with 12 Sc, and corners with 6 Sc (Sc–Se/P–Sc 180°). Through its 1 P and 5 Se, Sc2 shares edges with 12 Sc, and corners with 6 Sc (Sc–P/Se–Sc 172 to 180°).", "Another structure of this formula, one from OQMD in space group Cmmm, lies 16 meV per atom below the crystal. That structure has a formation energy of −1.847 eV per atom and 20.1 Å³ per atom, and is listed with 8 atoms in its primitive cell. On its own mesh of k-points, that structure's gap is zero in r²SCAN.", "No lower state came from starting with parallel spins."]}, "run_times": {"relaxation_and_ground_state": ["The learned potential PET-MAD, first guess at the structure, which DFT may not use (8 atoms): 9 s on 4 vCPUs (AMD EPYC).", "r²SCAN single point, 5 runs (8 atoms): from 7 s (200 k-points, light settings) to 20 s (75 k-points, spin-polarised) on 4 vCPUs (Intel Xeon), summing to 73 s.", "r²SCAN relaxation (8 atoms, 245 k-points, 4 steps): 13 s on 4 vCPUs (Intel Xeon).", "r²SCAN single point with band energies (8 atoms, 288 k-points, bands at 153 k-points): 13 s on 16 vCPUs (Intel Xeon).", "Together these used 9.8 vCPU-minutes."]}}